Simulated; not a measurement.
{"step": "CH3C(N)NC* → CH2C(N)NC* + H*", "face": "RuAl(110)", "about": "Part of a network of reactions for the thermal atomic layer deposition of RuAl on itself. The slab was cut from the crystal at rev-vdW-DF2's lattice (a = 2.993 Å), and is 6.3 Å thick, with its lowest 50% of atoms held and Al and Ru outermost. In rev-vdW-DF2 its surface energy is 42% above that of the lowest face that was tried, (100), at chemical potentials midway between those of the film's equilibria with its two neighbouring solids. In rev-vdW-DF2's tests of this slab with Cl, CO and an adatom, a finer k-mesh than the energies' moved an energy of adsorption by up to 0.007 eV (0.4%), a wider cell (where the site was the same) by 0.01 eV (0.6%), and more held layers by 0.05 eV (2.7%), where the percentages are of those energies' mean size. The clean slab has no moment in rev-vdW-DF2, but r²SCAN+rVV10 has a magnetic state that is 1 meV an atom lower, which isn't used.", "method": "Plane-wave PAW DFT in our DFT code. rev-vdW-DF2 made the structures and vibrations, from starts that learned potentials proposed, and r²SCAN+rVV10, optB88-vdW and RPBE are single points on those structures. optB88-vdW is close kin to rev-vdW-DF2, so their agreement shows little, and RPBE has no dispersion, so it binds large fragments too weakly. A star marks what is adsorbed. Each fragment is alone in its cell on a clean face, where a film that grows is crowded and rough. Energies are electronic, with no zero-point energy unless they say so. The slab is Al32Ru32, with its lowest 32 atoms held, in a cell of 1.01 nm² by 25 Å, with a dipole correction. Its k-mesh is 2×2 shifted for structures and 3×3 for energies, which are extrapolated from a Gaussian smearing of 0.2 eV. Each energy had a search for lower electronic states. rev-vdW-DF2's also tested for a magnet, and the other methods have spin only where it found one. Wavenumbers are with the slab held still, so by the reduced mass the stretch of a bond to one of its atoms is too low, by up to about half where that atom is much the lighter. Reactants and products are each at their lowest found, and apart, from runs that aren't among those timed here. Atoms count as bonded within 1.22 times the sum of their covalent radii plus 0.1 Å, and hollows of different stacking aren't told apart.", "search": "The learned potential PET-MAD began 18 scans and 40 guesses with the bonds half made, and refined the lowest, which it also tried at 24 other places. Another learned potential climbed from 32 copies of the lowest tops. DFT tried 2 of the lowest paths, and a lower one may exist. Moves between sites and conformers are taken to be faster than the step. One calculator jumped between all these structures, which is the likely cause of any warning on its trajectory's energy.", "known_errors": ["Against 15 barriers of small molecules on Ru, Rh, Ir and NiAl, derived from measurements (three are those of functionals that match molecular beams, one of them RPBE), the mean absolute error was 0.41 eV (46% of the mean size) in rev-vdW-DF2, 0.50 (55%) in r²SCAN+rVV10, 0.35 (39%) in optB88-vdW and 0.16 (18%) in RPBE. On average rev-vdW-DF2 put the 7 from the gas 0.56 eV (77%) too low, the 5 splittings on the surface 0.29 eV (31%) too low and the 3 recombinations 0.28 eV (22%) too high. In rev-vdW-DF2, 29 differences between them of over 0.2 eV (0.87 on average) were 58% off, and 86% had the right sign. So rev-vdW-DF2 missed our pass mark (0.2 eV and 25%, with differences under 50% off and 85% right in sign). RPBE met it. Trends between faces are barely tested. No measured case had a halogen, a precursor or a large ligand, or was on Mo or a silicide.", "A random 162 steps were searched again on PET-MAD alone, about three times as hard and from another seed. In rev-vdW-DF2 its top was over 0.1 eV lower (about 14% of a typical barrier) in 24, and that much higher in 11. Only 10 of the lower ones were converged saddles that lead to the products, and those were at most 0.5 eV lower.", "As a test of the program alone, VASP made r²SCAN+rVV10 single points on the same structures for 1099 steps of smaller fragments without spin. Its barriers differed from our DFT code's by a mean 0.004 eV (0.6% of their mean size), and by at most 0.03."], "outcome": "The top is a saddle that was converged on DFT's forces, with a negative curvature along its mode. DFT relaxations from its two sides gave the structures before and after it. Those could stop at 0.05 eV/Å, so either may be a shelf and no true minimum.", "top_above_the_reactants_eV": {"rev-vdW-DF2": 0.99, "r²SCAN+rVV10": 0.88, "optB88-vdW": 1.06, "RPBE": 1.19, "range": "0.31 eV, 30% of their mean size (0.18 eV without RPBE)"}, "reaction_energy_eV": {"rev-vdW-DF2": 0.18, "r²SCAN+rVV10": 0.03, "optB88-vdW": 0.24, "RPBE": 0.42, "range": "0.39 eV, 179% of their mean size (0.21 eV without RPBE)", "signs": "too near zero to tell"}, "rates": {"about": "By transition-state theory, at kT/h over the highest in free energy of the top and the two sides, with no tunnelling, diffusion or count of equivalent paths. Where two fragments meet, a constant is per site, and is to be multiplied by both coverages. The adsorbate's atoms vibrate harmonically on a rigid slab, with imaginary modes and those under 50 cm⁻¹ raised to that, which understates the entropy of what is loosely bound.", "°C": [200, 300, 400], "forward": {"rev-vdW-DF2_zero_point_change_to_the_top_eV": -0.12, "rev-vdW-DF2_prefactor_over_the_top_at_300_°C_per_s": "9.4e+11", "log10_rate_constant_per_s": {"rev-vdW-DF2": [2.7, 4.4, 5.5], "r²SCAN+rVV10": [3.9, 5.4, 6.4], "optB88-vdW": [2.0, 3.8, 5.0], "RPBE": [0.6, 2.6, 4.0], "range": [3.3, 2.8, 2.4], "range_without_RPBE": [1.9, 1.6, 1.4]}}, "backward": {"rev-vdW-DF2_zero_point_change_to_the_top_eV": -0.01, "rev-vdW-DF2_prefactor_over_the_top_at_300_°C_per_s": "7.3e+12", "log10_rate_constant_per_s": {"rev-vdW-DF2": [4.3, 5.8, 6.9], "r²SCAN+rVV10": [3.9, 5.5, 6.6], "optB88-vdW": [4.2, 5.7, 6.8], "RPBE": [4.7, 6.2, 7.2], "range": [0.8, 0.7, 0.6], "range_without_RPBE": [0.4, 0.3, 0.3]}}}, "in_rev-vdW-DF2": {"apart": {"CH3C(N)NC*": "C to 1 Al and 2 Ru; N to 1 Al and 2 Ru", "CH2C(N)NC*": "C to 2 Al and 1 Ru; C to 1 Ru (×2); N to 1 Al and 2 Ru", "H*": "H to 2 Ru"}, "along_the_path": {"before": {"eV_against_the_top_on_the_structures_mesh": -0.79, "parting_C4–H5_Å": 1.1, "bonded": "C to 1 Al and 1 Ru; N to 1 Al and 2 Ru"}, "top": {"eV_against_the_top_on_the_structures_mesh": 0.0, "parting_C4–H5_Å": 1.55, "bonded": "C to 1 Al and 1 Ru; C to 1 Ru (×2); H to 1 Ru; N to 1 Al and 2 Ru"}, "after": {"eV_against_the_top_on_the_structures_mesh": -0.58, "parting_C4–H5_Å": 2.44, "bonded": "C to 2 Al and 1 Ru; C to 1 Ru (×2); H to 2 Ru; N to 1 Al and 2 Ru"}}, "at_the_top": {"bonds_to_the_slab_Å": {"C1–Ru(s)": [1.85], "C1–Al(s)": [2.54], "C3–Ru(s)": [2.21], "C4–Ru(s)": [2.3], "H5–Ru(s)": [1.68], "N8–Al(s)": [1.86], "N8–Ru(s)": [2.05, 2.17]}, "own_bonds_Å": {"C1–N2": 1.25, "N2–C3": 1.41, "C3–C4": 1.44, "C4–H6": 1.09, "C4–H7": 1.09, "C3–N8": 1.37}, "bader_charge_e": -1.56, "bader_charges_e": {"C1": 0.34, "N2": -1.24, "C3": 0.76, "C4": -0.07, "H5": -0.13, "H6": 0.07, "H7": 0.07, "N8": -1.35}, "work_function_eV": {"clean": 4.91, "with_it": 4.67}, "d_band_centre_of_the_bonded_atoms_when_clean_eV": -0.83, "largest_move_of_a_slab_atom_Å": 0.31, "wavenumbers_cm-1": "758i 150 178 263 322 367 393 399 418 509 546 615 670 825 881 1014 1072 1195 1296 1415 1577 1760 3021 3107", "structure_Å": "C1 0.00 0.00 1.68; N2 -0.75 0.60 2.48; C3 -1.43 1.77 2.08; C4 -2.76 2.07 2.55; H5 -3.83 1.73 1.48; H6 -2.98 3.12 2.79; H7 -3.19 1.35 3.24; N8 -0.84 2.60 1.17; Al(s) 0.23 1.78 -0.12; Ru(s) 0.82 -0.64 0.14; Ru(s) -2.68 1.89 0.26; Ru(s) -0.97 4.33 0.07"}}, "run_times": ["a search for a fragment's poses with the learned potential PET-MAD (72 atoms): 467 s on 16 vCPUs (AMD EPYC).", "a search for a step's saddles with the learned potential PET-MAD (72 atoms): 324 s on 16 vCPUs (AMD EPYC).", "rev-vdW-DF2 search for a saddle and its ends in our DFT code, with the learned potential PET-MAD choosing the steps (72 atoms): 714 s on 16 vCPUs (AMD EPYC).", "rev-vdW-DF2 relaxation of a slab in our DFT code (64 atoms): 22 s on 16 vCPUs (AMD EPYC).", "rev-vdW-DF2 single point on a slab in our DFT code, with a search for lower electronic states, 3 runs (64 to 72 atoms): 15 to 615 s each on 16 vCPUs (AMD EPYC, Intel Xeon).", "r²SCAN+rVV10 single point on a slab in our DFT code, with a search for lower electronic states, 2 runs (64 to 72 atoms): 97 to 202 s each on 16 vCPUs (AMD EPYC, Intel Xeon).", "optB88-vdW single point on a slab in our DFT code, with a search for lower electronic states, 2 runs (64 to 72 atoms): 29 to 31 s each on 16 vCPUs (AMD EPYC).", "RPBE single point on a slab in our DFT code, with a search for lower electronic states, 2 runs (64 to 72 atoms): 24 to 27 s each on 16 vCPUs (AMD EPYC).", "searches for saddles and their ends with a learned potential, and not DFT (72 atoms): 22 s on one shared H100.", "rev-vdW-DF2 force constants of an adsorbate by finite differences in our DFT code, 2 runs (72 atoms): 215 to 450 s each on 16 vCPUs (AMD EPYC)."]}